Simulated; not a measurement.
{"formula": "MnAu6Ge", "space_group": "I4/mmm", "property": "magnetocrystalline anisotropy and orbital moments", "method": {"name": "r²SCAN with spin–orbit coupling, in the projected form, by second variation, summed by tetrahedra", "program": "dft", "known_error": "On 20 ferromagnetic metals in our tests, given their measured structures and orders, it had the measured easy direction for 16 and the anisotropy constant within a factor of two for 10, but another order can reverse its sign. r²SCAN has no unique form for spins that can tilt. On 60 random magnets with small cells, in the DFT code but with smearing, older PAW data and coarser k-meshes, the spin–orbit part in its multicollinear form, which we trust less, differed from the projected form's by a median of 21%, and had the other sign for 6. In the projected form, second variation came within 10% of self-consistent runs for 56 of the 58 of those that had both."}, "notes": ["With so heavy an element, second variation can be a third off a self-consistent result.", "The anisotropy is for 0 K, and includes the dipolar energy. We haven't tested the orbital moments against measurements.", "The remaining notes are on the crystal's structure and ground state.", "r²SCAN can give a metal moments that are too large, or that the real one lacks, and can choose the wrong order."], "values": {"anisotropy_constant_MJ_per_m3": -1.28, "anisotropy_energy_meV_per_magnetic_atom": -1.1, "easy_plane_at_right_angles_to": "c", "direction_is_clear_of_the_k_point_error": true, "field_that_turns_it_out_of_the_plane_T": 9.0, "spin_magnetisation_T": 0.36, "orbital_moments_μB": {"spins along c": {"Mn": 0.013}, "spins along a": {"Mn": 0.0}}}, "structure": {"cell": {"a": 4.92, "c": 11.586}, "sites": [["Mn", "2a", 0, 0, 0], ["Au", "4e", 0, 0, 0.2446], ["Au", "8g", 0, 0.5, 0.1218], ["Ge", "2b", 0, 0, 0.5]], "relaxed_in": "r²SCAN", "starting_structure": "a calculated one from the Alexandria database"}, "ground_state": {"method": "r²SCAN", "program": "dft", "energy_above_hull_meV_per_atom": 87, "magnetic_order": "ferromagnetic"}, "notes_on_the_results": {"notes": ["Spin–orbit coupling is added to the collinear state by second variation. In r²SCAN the spin moments within atomic spheres are Mn 4.27 μB.", "The spins lie in the plane at right angles to c. Along c they cost 1.12 meV per magnetic atom more, so K = −1.28 MJ/m³, to within about 0.05 from the k-points and how they are summed.", "In meV per magnetic atom, the energy along a less that along c is made of −1.09 from spin–orbit coupling in second variation with smearing, −0.01 from removing the smearing and −0.01 from the dipolar fields between the atoms (without a sample's shape). Half the change in each element's spin–orbit energy is Mn −0.05, Au −0.93, Ge +0.02. That splits what two elements cause together equally between them, and would add up to the first part if second order were exact.", "Orbital moments are means over a site's atoms, projected on orthogonalised (Löwdin) atomic orbitals, in second variation, and positive where parallel to the atom's spin.", "As a magnet it has no easy axis, and so no magnetic hardness.", "The dipolar part is summed over the spin density of the run without spin–orbit coupling. It leaves out each atom's field on itself, taking an atom to be all the points that lie nearest to it.", "In its projected form, r²SCAN sees the spin density only along the direction that is being tested, so a tilt of the spins away from that direction has no exchange field.", "The finest k-mesh has 6,912 points. The directions' energies are summed on it by tetrahedra, which have no smearing but converge more slowly with the k-mesh. The density, the spin and orbital moments and the elements' shares have a Gaussian smearing of 0.1 eV. The PAW data and the cutoff, of 528 eV, are the defaults of the DFT code."]}, "run_times": {"this_property": ["r²SCAN single point (8 atoms, 256 k-points, spin-polarised): 28 s on 4 vCPUs (Intel Xeon).", "NumPy and SciPy, dipolar sum over the spin density: 5 s on 4 vCPUs (Intel Xeon).", "r²SCAN single point with force-theorem magnetic anisotropy, continued from the converged state, 3 runs (8 atoms, 256 k-points, spin-polarised): from 74 s to 9.0 min (6,912-point k-mesh for the non-self-consistent bands) on 4 vCPUs (Intel Xeon), summing to 13 min.", "Together these used 56 vCPU-minutes."]}}